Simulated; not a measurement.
{"formula": "SnTe", "space_group": "Fm-3m", "property": "an insulator's optical gap, which is its quasiparticle gap less the exciton's binding", "method": {"name": "G₀W₀ with the Wannier–Mott model, starting from the crystal as relaxed in r²SCAN", "program": "dft", "as_run": ["Optical gap by G₀W₀, with the Wannier–Mott model in place of the Bethe–Salpeter equation, in the DFT code, from r²SCAN's states on its structure from r²SCAN. Spin–orbit coupling, phonons and the ions' screening are left out."], "by_quantity": ["optical gap: G₀W₀ and the Wannier–Mott model, for the lowest exciton, which may be dark or indirect; with the binding by the Wannier–Mott model"], "in_general": "The lowest singlet exciton's binding energy is taken off G₀W₀'s gap from r²SCAN, which copper can make 1 eV too low. Spin–orbit coupling, phonons and the ions' screening are left out. The result missed 45 measured optical gaps above 3 eV by 0.4 eV on average, against HSE06's 0.8. It was 0.3 eV too high in d⁰ and f⁰ oxides under 5 eV, probably partly because our basis is incomplete, and averaged 0.3 too low above 5 eV. The DFT code calculates the quasiparticle levels and solves the equation. Our own scripts extrapolate both in k-points and basis, subtract the binding from the gap, and use the Wannier–Mott formula for an exciton that is too wide.", "caveats": ["No parameter was fitted to measurement, but r²SCAN is G₀W₀'s usual start here because it came nearest to measured gaps in tests, which may have included this crystal."]}, "notes": ["Optical gap by G₀W₀, with the Wannier–Mott model in place of the Bethe–Salpeter equation, in the DFT code, from r²SCAN's states on its structure from r²SCAN. Spin–orbit coupling, phonons and the ions' screening are left out."], "caution": "Some of these results are doubtful; see the notes after them.", "values": {"optical_gap_by_G₀W₀_and_the_Wannier–Mott_model_in_eV": "0.27 (with the binding by the Wannier–Mott model)", "energy_of_the_lowest_direct_exciton_by_G₀W₀_and_the_Wannier–Mott_model_in_eV": 0.27, "excess_of_the_least_direct_gap_over_the_band_gap_by_G₀W₀_before_the_exciton_in_eV": 0, "binding_energy_of_the_exciton_that_the_optical_gap_counts_in_eV": "0.0 (by the Wannier–Mott model)", "band_gap_by_G₀W₀_before_the_exciton_in_eV": 0.27, "is_found_to_have_a_dark_or_weak_lowest_exciton_with_no_bright_line_within_0.4_eV_(counted_as_no_if_its_brightness_isn't_calculated)": false}, "structure": {"cell": {"a": 6.37}, "sites": [["Sn", "4a", 0, 0, 0], ["Te", "4b", 0.5, 0.5, 0.5]], "relaxed_in": "r²SCAN", "starting_structure": "a measured one from the Crystallography Open Database"}, "notes_on_the_results": {"notes": ["Band gap by G₀W₀: 0.27 eV, direct, at L.", "The bands' curvature at r²SCAN's least direct gap suggests an exciton with a radius of 1341 Å, too wide for the equation's k-meshes, so the equation wasn't tried. The Wannier–Mott model stands in, with r²SCAN's masses and an electronic permittivity of 52.42 by perturbation theory. It gives a binding energy of 0.00 eV. The exciton's brightness isn't calculated.", "Optical gap: 0.27 eV, with a numerical error of about 0.06 eV.", "In r²SCAN the edge states lie only 0.13 eV apart, which screens too strongly, so one step of GW from it is unreliable.", "Spin–orbit coupling on Sn and Te can narrow the gap by tenths of an eV or more where their p or d states form a band edge, above all a degenerate one. It leaves r²SCAN with a least direct gap of 0.10 eV, too narrow to rule out an inversion of the bands, so its effect isn't estimated."], "on_the_method": {"caveats": ["The bands' curvature at r²SCAN's least direct gap suggests an exciton with a radius of 1341 Å, too wide for the equation's k-meshes, so the equation wasn't tried. The Wannier–Mott model stands in, with r²SCAN's masses and an electronic permittivity of 52.42 by perturbation theory. It gives a binding energy of 0.00 eV.", "Spin–orbit coupling on Sn and Te can narrow the gap by tenths of an eV or more where their p or d states form a band edge, above all a degenerate one. It leaves r²SCAN with a least direct gap of 0.10 eV, too narrow to rule out an inversion of the bands, so its effect isn't estimated."], "uncertainty_of_the_calculation": {"optical gap": "0.06 eV"}}}, "run_times": {"this_calculation": ["G₀W₀@r²SCAN quasiparticle energies with their ground state, 6 runs (2 atoms): from 2 s (2×2×2 k-mesh, 162 bands, 100 eV screening cutoff) to 6.4 min (2×2×2 k-mesh, 2,175 bands, 600 eV screening cutoff) on 4 vCPUs (Intel Xeon), summing to 10 min.", "r²SCAN single point with band energies, 4 runs (2 atoms): from 1 s (7×7×7 k-mesh, bands at 13 k-points) to 2 s (6×6×6 k-mesh, bands at 6 k-points) on 4 vCPUs (Intel Xeon), summing to 6 s.", "r²SCAN DFPT permittivity and Born charges with their ground state (2 atoms, 11×11×11 k-mesh, 16×16×16 non-uniform k-mesh for the field's response in a reduced basis): 2.3 min on 4 vCPUs (Intel Xeon).", "r²SCAN+SOC single point with band energies, 2 runs (2 atoms, 6×6×6 k-mesh): 7 s (bands at 6 k-points) and 11 s (with a search for the band edges over many further k-points) on 4 vCPUs (Intel Xeon).", "Together these used 51 vCPU-minutes."]}}